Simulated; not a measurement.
{"formula": "Cu2ZnGeTe2S2", "space_group": "C2", "property": "elastic stiffness", "method": {"name": "r²SCAN, from the stresses under strains of about 1% with the atoms relaxed, at 0 K", "program": "our DFT code", "known_error": "In our tests of r²SCAN on semiconductors and insulators without moments, the bulk modulus was typically 6% from the measured one (167 crystals), and the shear modulus 4%, mostly too high (57)."}, "notes": ["The constants are the independent ones, in Voigt's notation, with x along a and y in the plane of a and b.", "The first three moduli are a polycrystal's, as Hill's means of Reuss's and Voigt's bounds, and they give the sound speeds and the Debye temperature. The hydrostatic bulk modulus is a single crystal's, in the limit of zero pressure. The minimum conductivity is Cahill's estimate of what vibrations alone would carry in the same solid fully disordered, at high temperature, and isn't the crystal's.", "An elastically stable crystal can still have unstable vibrations.", "The values leave out spin–orbit coupling.", "The remaining notes are on the crystal's structure and ground state.", "The ground state's two gaps alone don't show whether spin–orbit coupling has inverted the bands.", "r²SCAN puts Cu's and Ag's filled d levels too high, so such a compound's gap is typically 0.6 to 1.1 eV too narrow, and can close."], "values": {"bulk_modulus_GPa": 66.2, "shear_modulus_GPa": 30.9, "young_modulus_GPa": 80.1, "poisson_ratio": 0.3, "elastically_stable": true, "elastic_constants_GPa": {"C11": 107, "C12": 54.1, "C13": 40.0, "C22": 91.4, "C23": 52.4, "C33": 105, "C44": 40.8, "C55": 28.4, "C66": 44.4, "C15": -11.2, "C25": 2.2, "C35": 10.9, "C46": 1.9}, "density_g_per_cm3": 5.39, "hydrostatic_bulk_modulus_GPa": 66.2, "bulk_modulus_bounds_GPa": [66.2, 66.2], "shear_modulus_bounds_GPa": [28.6, 33.1], "universal_anisotropy_index": 0.8, "bulk_over_shear_modulus": 2.14, "young_moduli_along_x_y_z_GPa": [66.8, 52.2, 68.9], "linear_compressibilities_along_x_y_z_per_TPa": [4.74, 5.16, 5.21], "longitudinal_sound_speed_km_per_s": 4.46, "transverse_sound_speed_km_per_s": 2.39, "mean_sound_speed_km_per_s": 2.67, "debye_temperature_K": 282, "minimum_lattice_thermal_conductivity_W_per_m_K": 0.65}, "structure": {"cell": {"a": 12.555, "b": 5.648, "c": 5.645, "beta": 115.85}, "sites": [["Cu", "4c", 0.2497, 0, 0.3055], ["Zn", "2a", 0, 0.5293, 0], ["Ge", "2b", 0, 0.964, 0.5], ["Te", "4c", 0.1364, 0.2413, 0.8805], ["S", "4c", 0.1242, 0.7493, 0.378]], "relaxed_in": "r²SCAN", "starting_structure": "a calculated one from the Open Quantum Materials Database"}, "ground_state": {"method": "r²SCAN", "program": "our DFT code", "energy_above_hull_meV_per_atom": 58, "magnetic_order": "none"}, "repeats": [{"of": "small strains", "report": ["VASP relaxed and strained the crystal again, in r²SCAN.", "Elastic constants in GPa (atoms relaxed under strains of about 1%, x along a and y in the plane of a and b): C₁₁ = 114, C₁₂ = 57.3, C₁₃ = 41.6, C₂₂ = 90.8, C₂₃ = 50.4, C₃₃ = 102, C₄₄ = 41.0, C₅₅ = 28.5, C₆₆ = 44.5, C₁₅ = −7.1, C₂₅ = 6.5, C₃₅ = 15.2, C₄₆ = 2.1.", "A polycrystal, by Hill's mean: bulk modulus 66.4 GPa, shear modulus 30.9 GPa, Young's modulus 80.2 GPa, Poisson's ratio 0.30."], "run_times": {"this_calculation": ["The learned potential PET-OMat, finite-difference Hessian to precondition DFT's relaxation, 9 runs (8 atoms): 8 to 13 s each on 4 vCPUs (AMD EPYC), summing to 1.8 min."]}}], "run_times": {"this_property": ["Our DFT code, r²SCAN relaxation in a fixed cell for the elastic constants, 8 runs (8 atoms, 12×12×12 k-mesh): from 2.5 min (6 steps) to 7.8 min (4 steps) on 16 vCPUs (AMD EPYC), summing to 43 min."]}}